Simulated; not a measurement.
{"material": "amorphous SiO₂/largely crystalline HfO₂ with an oxide layer of 50% Ga and 50% Mo", "family": "dipole layers between amorphous silica and largely crystalline hafnia", "design": {"dopant": "Ga", "codopant": "Mo", "share": 50}, "added_cations_1e14_per_cm2": {"Ga": 3.63, "Mo": 3.63}, "method": "Learned potentials made this structure. NEP89 quenched the two films, and PET-MAD relaxed them, and then, with every mass set to 25 u, melted the middle of the stack at 5000 K, held it at 3200 K for 4.5 ps, cooled it to 1400 K in 9 ps and then to 100 K, and relaxed it. r²SCAN at 500 eV (PAW, Γ point, dipole correction) then relaxed it for up to 12 steps, towards 0.12 eV/Å. Atoms tagged 0 stayed where the potentials put them, and those tagged 2 moved as one body. The undoped stacks' and crystalline oxides' values were calculated beforehand in the DFT code, with the same PAW files. A threshold shift is the vacuum step of a blank, which is the same stack with a layer of HfO₂, less this stack's.", "check_against_measurements": "This method missed its check: for six elements, differences between mean shifts were 0.32 V off, where 0.25 was allowed and predicting no change gives 0.44. That supports a large change's direction, and not its size. The other quantities are unchecked. No measured shift was compared for Ga. No measured shift was compared for Mo.", "limits": "There is no silicon channel, gate metal or fixed charge, and the layer was put at the interface by hand. The potentials have no explicit long-range electrostatics. PET-MAD's energies favour large dipoles more than r²SCAN's do, so it probably exaggerates differences between layers. The slab's free faces can set its gap. The melt's height is fixed by an assumed volume for each oxide, which the added thickness mostly repeats.", "note": "This is one small glass. Its step scatters from glass to glass by 0.6 to 1.2 V, depending on the layer, so only the mean of many is a prediction. A state's shares are as the DFT code divides it among the atoms, and another division would give other shares.", "zero_of_the_shifts": "The blank only adds HfO₂ to HfO₂, which should shift nothing, yet its vacuum step lies 0.26 ± 0.05 V from that of the stack with no layer, for an unknown cause. So the zero of these shifts is unsure by about that much, and those from the blank were mostly more negative than the measured ones.", "threshold_shift_of_all_cells_V": {"mean": -0.004, "standard_error": 0.075, "cells": 128, "mean_from_the_stack_with_no_layer": 0.261}, "r2SCAN": {"vacuum_step_hafnia_less_silica_eV": -2.391, "slab_gap_eV": 2.105, "highest_filled_state_shares": {"O": 0.94, "Si": 0.03, "Hf": 0.0, "Mo": 0.0, "Ga": 0.02}, "lowest_empty_state_shares": {"O": 0.37, "Si": 0.0, "Hf": 0.04, "Mo": 0.57, "Ga": 0.02}, "threshold_shift_V": 1.022, "largest_force_left_eV_per_angstrom": 0.377, "dopants": {"Ga": {"effective_coordination_number": 4.22, "oxygen_bond_angstrom": 1.876, "share_of_its_oxygens_on_Si": 0.18, "share_of_its_oxygens_on_Hf": 0.76}, "Mo": {"effective_coordination_number": 4.14, "oxygen_bond_angstrom": 1.804, "share_of_its_oxygens_on_Si": 0.06, "share_of_its_oxygens_on_Hf": 0.83}}, "Si_O_Si_bridges": 43, "oxygens_on_one_Si": 10, "O_O_bonds": 0}, "structure_from_the_learned_potentials": {"cell_angstrom": [10.5, 10.5, 30.0], "elements": "O O Si O O O O Si Si O O Si O O O Si O O Si Si Si O O Si O O O Si O O Si Si O O O O O Si Si O O O Si Si O O Si O O Si O O O O O O O O O Si O Si Si O O O O Si Si O O Si Hf O O O Hf Hf O O O Hf O Hf O Hf Hf O O Hf Hf O O O O Hf O O O O Hf Hf O Hf Hf O O O O O O O O O Hf Hf Hf Hf O O O O O Hf O O Hf O O O O Hf O O O Hf Hf O O O Hf O O O O O O O O Mo Mo O O O O O Mo O O O Ga Mo Ga O O O O Ga O Ga", "tags": "10001011101011000110110111110011001110110101000100010101111001010000100011221212111121222222212221121212211211221112122212211111111212221122122111111111111111111111111111", "positions_angstrom": [[9.619, 1.816, 11.721], [0.514, 7.755, 8.165], [7.578, 5.099, 6.203], [5.448, 2.96, 7.558], [0.615, 3.613, 10.67], [6.96, 9.418, 5.986], [10.064, 4.957, 12.709], [8.221, 2.654, 11.386], [2.66, 0.515, 9.61], [1.35, 4.02, 5.619], [5.79, 1.138, 14.766], [0.034, 3.964, 6.603], [1.252, 1.27, 9.906], [6.517, 10.398, 12.572], [3.249, 5.728, 5.849], [6.077, 6.374, 8.457], [7.47, 6.648, 5.63], [10.143, 6.073, 10.144], [0.667, 2.086, 11.196], [3.808, 7.034, 6.613], [6.308, 4.077, 13.296], [7.435, 1.814, 10.265], [5.039, 7.69, 5.785], [4.988, 1.388, 16.162], [0.394, 6.785, 14.53], [1.719, 1.656, 12.394], [8.796, 8.832, 12.773], [5.862, 6.534, 11.381], [6.71, 7.757, 7.89], [0.316, 5.029, 7.795], [7.893, 0.516, 9.425], [2.517, 0.196, 12.462], [4.504, 6.445, 7.987], [2.979, 3.756, 7.69], [3.671, 2.28, 15.962], [3.207, 10.453, 11.012], [8.591, 4.094, 10.761], [4.164, 3.02, 8.514], [10.03, 4.759, 11.119], [8.229, 0.341, 18.949], [4.05, 3.232, 5.366], [2.119, 6.0, 9.411], [5.555, 2.891, 5.951], [5.404, 10.406, 13.764], [9.461, 0.794, 8.797], [3.743, 1.508, 8.923], [9.966, 0.881, 7.268], [7.93, 9.743, 10.429], [0.534, 10.145, 6.955], [2.902, 4.169, 6.099], [2.411, 9.718, 8.695], [6.499, 6.141, 9.963], [6.595, 4.036, 5.439], [4.762, 3.71, 13.492], [0.008, 2.388, 6.991], [6.428, 7.98, 11.773], [3.811, 0.145, 13.429], [4.271, 6.467, 11.048], [1.33, 9.616, 12.766], [0.559, 6.25, 8.806], [9.084, 4.483, 6.038], [7.458, 9.224, 11.913], [1.488, 8.949, 7.609], [4.17, 4.083, 9.792], [8.576, 0.774, 6.458], [6.12, 1.372, 5.776], [6.996, 5.216, 7.739], [7.029, 0.372, 6.712], [3.231, 5.329, 10.422], [2.605, 8.134, 6.723], [6.599, 0.377, 8.337], [6.583, 7.89, 6.266], [6.833, 2.061, 18.879], [0.313, 1.912, 20.304], [6.531, 5.554, 24.625], [1.612, 0.306, 22.819], [2.772, 3.868, 16.591], [2.723, 9.053, 23.101], [3.187, 4.31, 18.71], [9.389, 3.804, 22.621], [9.585, 9.738, 15.381], [9.477, 3.714, 20.467], [5.94, 2.247, 17.164], [10.099, 2.942, 17.385], [4.088, 2.056, 24.59], [5.467, 8.681, 16.498], [0.136, 0.302, 24.207], [4.142, 0.307, 22.625], [9.337, 2.056, 24.581], [2.726, 2.056, 23.11], [7.973, 5.553, 23.098], [9.336, 5.558, 24.577], [6.532, 9.049, 24.626], [6.979, 4.305, 14.814], [1.28, 2.054, 24.634], [5.387, 0.3, 24.21], [4.139, 3.803, 22.626], [8.259, 9.14, 21.017], [3.162, 6.45, 14.132], [6.858, 3.801, 22.819], [4.268, 4.096, 20.471], [5.386, 7.301, 24.204], [5.776, 2.913, 20.208], [5.387, 3.802, 24.211], [7.974, 2.053, 23.103], [2.925, 7.384, 18.963], [0.3, 4.354, 19.076], [1.609, 3.804, 22.82], [0.968, 8.752, 17.657], [2.777, 5.578, 20.961], [9.386, 7.302, 22.614], [6.859, 0.302, 22.816], [8.648, 5.507, 20.894], [1.971, 4.135, 14.654], [4.18, 0.1, 20.54], [0.134, 3.804, 24.209], [4.442, 7.358, 20.413], [2.723, 5.555, 23.104], [1.278, 5.556, 24.628], [9.39, 0.307, 22.619], [5.438, 8.036, 18.573], [4.137, 7.301, 22.62], [6.531, 2.05, 24.63], [9.485, 0.396, 20.553], [4.634, 10.444, 16.789], [0.246, 9.292, 20.299], [6.932, 9.135, 19.331], [8.275, 2.042, 21.012], [10.331, 0.687, 17.695], [4.517, 4.918, 16.308], [5.415, 5.681, 20.491], [0.134, 7.303, 24.201], [8.276, 7.699, 18.925], [1.606, 7.304, 22.809], [4.089, 9.052, 24.576], [7.973, 9.052, 23.096], [10.487, 8.665, 13.848], [2.982, 8.963, 20.99], [6.857, 7.303, 22.808], [1.28, 9.05, 24.626], [9.376, 7.362, 20.441], [9.338, 9.054, 24.571], [4.087, 5.556, 24.581], [8.623, 3.094, 18.731], [3.146, 2.042, 20.748], [1.81, 5.851, 16.783], [5.546, 8.992, 20.912], [5.552, 9.007, 14.553], [5.692, 0.405, 19.306], [8.903, 0.07, 16.797], [1.669, 8.713, 19.177], [2.512, 4.813, 11.77], [6.57, 6.874, 16.091], [10.086, 4.055, 15.854], [1.574, 2.547, 17.671], [7.237, 2.924, 12.646], [2.332, 7.146, 15.535], [1.69, 8.756, 15.186], [6.951, 4.721, 17.783], [7.35, 9.557, 17.087], [0.248, 4.926, 14.37], [6.278, 5.163, 16.29], [1.804, 5.525, 19.236], [6.371, 5.495, 12.512], [3.732, 7.68, 16.478], [0.683, 6.969, 19.682], [2.551, 0.02, 19.131], [3.227, 4.634, 13.379], [8.472, 1.678, 16.307], [1.888, 1.779, 19.334]]}, "structure_after_r2SCAN": {"cell_angstrom": [10.5, 10.5, 30.0], "elements": "O O Si O O O O Si Si O O Si O O O Si O O Si Si Si O O Si O O O Si O O Si Si O O O O O Si Si O O O Si Si O O Si O O Si O O O O O O O O O Si O Si Si O O O O Si Si O O Si Hf O O O Hf Hf O O O Hf O Hf O Hf Hf O O Hf Hf O O O O Hf O O O O Hf Hf O Hf Hf O O O O O O O O O Hf Hf Hf Hf O O O O O Hf O O Hf O O O O Hf O O O Hf Hf O O O Hf O O O O O O O O Mo Mo O O O O O Mo O O O Ga Mo Ga O O O O Ga O Ga", "tags": "10001011101011000110110111110011001110110101000100010101111001010000100011221212111121222222212221121212211211221112122212211111111212221122122111111111111111111111111111", "positions_angstrom": [[9.578, 1.904, 11.722], [0.514, 7.755, 8.165], [7.578, 5.099, 6.203], [5.448, 2.96, 7.558], [0.54, 3.677, 10.62], [6.96, 9.418, 5.986], [9.985, 5.096, 12.634], [8.164, 2.724, 11.388], [2.631, 0.537, 9.589], [1.35, 4.02, 5.619], [5.612, 1.376, 14.598], [0.034, 3.964, 6.603], [1.232, 1.321, 9.886], [6.364, 10.546, 12.447], [3.249, 5.728, 5.849], [6.077, 6.374, 8.457], [7.47, 6.648, 5.63], [10.097, 6.13, 10.105], [0.622, 2.156, 11.156], [3.808, 7.034, 6.613], [6.264, 4.21, 13.32], [7.415, 1.85, 10.266], [5.039, 7.69, 5.785], [4.964, 1.64, 16.074], [0.311, 7.058, 14.447], [1.679, 1.768, 12.363], [8.624, 9.002, 12.826], [5.836, 6.597, 11.377], [6.71, 7.757, 7.89], [0.316, 5.029, 7.795], [7.886, 0.553, 9.416], [2.424, 0.285, 12.423], [4.504, 6.445, 7.987], [2.979, 3.756, 7.69], [3.679, 2.625, 16.112], [3.148, 10.493, 11.008], [8.516, 4.154, 10.73], [4.164, 3.02, 8.514], [9.955, 4.821, 11.06], [8.048, 1.026, 18.764], [4.05, 3.232, 5.366], [2.112, 6.012, 9.404], [5.555, 2.891, 5.951], [5.298, 10.559, 13.681], [9.461, 0.794, 8.797], [3.743, 1.508, 8.923], [9.966, 0.881, 7.268], [7.907, 9.792, 10.43], [0.534, 10.145, 6.955], [2.902, 4.169, 6.099], [2.411, 9.718, 8.695], [6.475, 6.166, 9.975], [6.595, 4.036, 5.439], [4.696, 3.912, 13.464], [0.008, 2.388, 6.991], [6.328, 8.078, 11.734], [3.682, 0.17, 13.428], [4.245, 6.447, 11.084], [1.177, 9.765, 12.681], [0.559, 6.25, 8.806], [9.084, 4.483, 6.038], [7.327, 9.34, 11.883], [1.488, 8.949, 7.609], [4.159, 4.084, 9.797], [8.576, 0.774, 6.458], [6.12, 1.372, 5.776], [6.996, 5.216, 7.739], [7.029, 0.372, 6.712], [3.211, 5.326, 10.41], [2.605, 8.134, 6.723], [6.599, 0.377, 8.337], [6.583, 7.89, 6.266], [6.681, 2.686, 18.799], [0.112, 2.59, 20.153], [6.443, 6.276, 24.431], [1.524, 1.028, 22.625], [2.662, 4.207, 16.539], [2.635, 9.775, 22.907], [3.141, 4.802, 18.543], [9.301, 4.526, 22.427], [9.563, 9.969, 15.392], [9.37, 4.442, 20.251], [6.095, 2.444, 16.927], [9.861, 3.265, 17.138], [4.001, 2.778, 24.396], [5.45, 8.948, 16.431], [0.049, 1.025, 24.013], [4.054, 1.029, 22.431], [9.25, 2.778, 24.387], [2.638, 2.778, 22.916], [7.885, 6.275, 22.904], [9.248, 6.281, 24.383], [6.445, 9.771, 24.432], [6.829, 4.478, 14.896], [1.192, 2.776, 24.44], [5.3, 1.022, 24.016], [4.052, 4.525, 22.432], [8.17, 9.814, 20.834], [3.037, 6.743, 13.961], [6.77, 4.524, 22.625], [4.2, 4.734, 20.32], [5.298, 8.023, 24.01], [5.298, 3.019, 20.2], [5.299, 4.524, 24.017], [7.887, 2.775, 22.909], [2.957, 8.116, 18.803], [0.324, 5.02, 19.112], [1.521, 4.526, 22.626], [1.185, 9.58, 17.501], [2.763, 6.267, 20.738], [9.299, 8.025, 22.42], [6.771, 1.024, 22.622], [8.569, 6.25, 20.681], [1.887, 4.471, 14.645], [4.181, 0.931, 20.348], [0.046, 4.526, 24.015], [4.405, 7.988, 20.288], [2.635, 6.278, 22.91], [1.191, 6.278, 24.434], [9.303, 1.03, 22.425], [5.51, 8.433, 18.5], [4.049, 8.023, 22.426], [6.444, 2.772, 24.436], [9.352, 1.057, 20.339], [4.549, 10.678, 16.636], [0.188, 9.989, 20.147], [6.833, 9.766, 19.187], [8.087, 2.744, 20.768], [10.176, 1.074, 17.701], [4.37, 5.317, 16.009], [5.389, 6.265, 20.403], [0.046, 8.025, 24.007], [8.404, 8.517, 18.677], [1.518, 8.026, 22.615], [4.001, 9.774, 24.382], [7.885, 9.775, 22.902], [10.343, 8.897, 13.805], [2.954, 9.719, 20.8], [6.769, 8.025, 22.614], [1.193, 9.773, 24.432], [9.399, 8.08, 20.235], [9.25, 9.776, 24.377], [4.0, 6.278, 24.387], [8.506, 3.802, 18.466], [2.862, 2.793, 20.729], [1.734, 6.282, 16.829], [5.462, 9.693, 20.746], [5.609, 9.196, 14.494], [5.578, 0.9, 18.953], [8.832, 0.435, 16.692], [1.709, 9.452, 19.087], [2.445, 4.833, 11.743], [6.526, 6.992, 16.254], [9.889, 4.526, 15.75], [1.33, 3.068, 17.558], [7.2, 3.052, 12.669], [2.286, 7.446, 15.417], [1.654, 9.03, 15.091], [6.196, 4.797, 18.057], [7.233, 10.041, 16.921], [0.164, 5.221, 14.262], [6.088, 5.314, 16.363], [1.759, 6.207, 18.908], [6.405, 5.628, 12.548], [3.742, 7.915, 16.298], [0.703, 7.695, 19.475], [2.516, 0.817, 19.034], [3.187, 4.886, 13.341], [8.584, 2.014, 15.96], [1.726, 2.521, 19.292]]}, "run_times": ["melt and quench of 2 cells with the learned potential PET-MAD, 64 runs (170 atoms): 2,516 to 6,238 s each on 4 vCPUs (AMD EPYC, Intel Xeon).", "r²SCAN relaxation, 128 runs (170 atoms): 104 to 777 s each on 16 vCPUs (AMD EPYC, Intel Xeon).", "HSE06 single point, 4 runs (170 atoms): 717 to 987 s each on 16 vCPUs (AMD EPYC, Intel Xeon)."]}